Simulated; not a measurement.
{"formula": "Hf3AlO", "space_group": "Cmcm", "property": "plasma frequency and Fermi velocity", "method": {"name": "r²SCAN", "program": "The DFT code and BoltzTraP2 26.3.1", "known_error": "In our tests on 28 metals, its plasma frequencies missed the measured ones by 13% in the median and were mostly too high, most of all in the magnets Fe and FeSn, at 1.7 and 2.6 times the measured."}, "notes": ["BoltzTraP2 interpolated the bands from 551 irreducible k-points. The sums over the Fermi surface are at 300 K, without spin–orbit coupling. The plasma frequency is Drude's, unscreened. All electrons are taken to have one mean free path λ, which isn't calculated. Correlations that make electrons heavier are left out."], "values": {"plasma_frequency_eV": 3.7, "rms_fermi_velocity_1e5_m_per_s": 4.18, "resistivity_times_mean_free_path_1e-16_ohm_m2": 16.2, "lowest_plasma_frequency_eV": 2.32, "highest_plasma_frequency_eV": 4.91, "resistivity_times_mean_free_path_along_best_axis_1e-16_ohm_m2": 9.74, "resistivity_times_mean_free_path_along_worst_axis_1e-16_ohm_m2": 34.8}, "structure": {"cell": {"a": 3.293, "b": 11.377, "c": 8.796}, "sites": [["Hf", "4c", 0, 0.0432, 0.25], ["Hf", "8f", 0, 0.3631, 0.0461], ["Al", "4c", 0, 0.7417, 0.25], ["O", "4a", 0, 0, 0]], "relaxed_in": "r²SCAN", "starting_structure": "a calculated one from the Alexandria database"}, "ground_state": {"method": "r²SCAN", "program": "dft", "energy_above_hull_meV_per_atom": 54, "magnetic_order": "none"}, "notes_on_the_results": {"notes": ["The plasma frequency is 4.91 eV along a, 3.42 along c and 2.32 along b, with a root mean square of 3.70. On their own k-mesh, these sums have 0.49 states per eV and atom at the Fermi level.", "The resistivity times λ is 9.74 × 10⁻¹⁶ Ω m² along a, 18.5 along c and 34.8 along b, with a harmonic mean of 16.2."]}, "run_times": {"this_property": ["r²SCAN single point with band energies, 5 runs (10 atoms, 288 k-points): from 11 s (bands at 88 k-points) to 21 s (bands at 320 k-points) on 16 vCPUs (AMD EPYC), summing to 78 s.", "BoltzTraP2, band interpolation and Boltzmann transport, 3 runs (10 atoms, 7 bands): from 4 s (88 irreducible k-points) to 6 s (551 irreducible k-points) on 4 vCPUs (AMD EPYC), summing to 14 s.", "Together these used 22 vCPU-minutes."]}}